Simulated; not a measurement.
{"formula": "AgAuBr2", "space_group": "C2/m", "property": "Bader charges", "method": {"name": "r²SCAN+rVV10, with Bader's analysis of the density", "program": "our DFT code", "known_error": "In our tests on over 100 crystals, our DFT code's and VASP's mean charges of an element differed by 0.01 e in the median, and by about 0.3 e at most, in perchlorates, where our DFT code's match a calculation with all the electrons."}, "notes": ["A Bader charge is not an oxidation state: in a salt it's usually smaller, and in an alloy it also counts how the atoms share the space.", "Our own script averages the atoms' charges, and gives any maximum of the density on a bond between two like atoms of a non-metal or metalloid to those atoms.", "The values leave out spin–orbit coupling.", "The remaining notes are on the crystal's structure and ground state.", "r²SCAN+rVV10 puts Cu's and Ag's filled d levels too high, so such a compound's gap is typically 1 to 2 eV too narrow, and can close.", "With spin–orbit coupling a gap in r²SCAN+rVV10 is usually too narrow, so it needn't be nearer the real one than the gap without."], "values": {"mean_charges_e": {"Ag": 0.49, "Au": 0.12, "Br": -0.31}, "mean_basin_volumes_Å3": {"Ag": 19.5, "Au": 24.9, "Br": 31.8}}, "structure": {"cell": {"a": 12.477, "b": 3.875, "c": 4.48, "beta": 94.15}, "sites": [["Ag", "2a", 0, 0, 0], ["Au", "2d", 0, 0.5, 0.5], ["Br", "4i", 0.3434, 0, 0.7906]], "relaxed_in": "r²SCAN+rVV10", "starting_structure": "a calculated one from the Alexandria database"}, "ground_state": {"method": "r²SCAN+rVV10", "program": "our DFT code", "energy_above_hull_meV_per_atom": 60, "magnetic_order": "none"}, "run_times": {"this_property": ["Our DFT code, r²SCAN+rVV10 single point with Bader charges (4 atoms, 405 k-points): 16 s on 4 vCPUs (Intel Xeon)."]}}